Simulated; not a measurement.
{"formula": "Sr2Sc2O5", "space_group": "C2/m", "property": "relaxed structure and formation energy", "method": {"name": "r²SCAN", "program": "our DFT code", "known_error": "On oxides and halides in our tests, it missed measured formation enthalpies by 0.07 eV per atom and volumes by 1% on average. Its competing phases and elements may have used any of our builds. Put on one zero, their energies agreed within 0.13 meV per atom in nine of ten, but about one magnetic run in fifty ended in another state."}, "notes": ["The hull is built from a list of measured and predicted phases of these elements, in the same method. Most of those were relaxed by a learned potential and then loosely by DFT, which in a few left the potential's cell as it was.", "In our tests the cohesive energies of 22 transition metals missed by 0.4 eV per atom on average, and a compound carries its elements' errors in proportion.", "A label such as O1 counts that element's sites, in the structure's order.", "The formation energy is relative to fcc Sr (ferromagnetic in r²SCAN, unlike the real metal; the moments lower that metal by about 8 meV per Sr atom), hcp Sc (ferromagnetic in r²SCAN, unlike the real metal; the moments lower that metal by about 40 meV per Sc atom) and O₂ molecules.", "Our list of phases has no other structure of this formula, so none was compared.", "The gap in r²SCAN is typically 20 to 30% too narrow, by our tests."], "caution": "Some of these results are doubtful; see the notes after them.", "values": {"formation_energy_eV_per_atom": -3.406, "energy_above_hull_meV_per_atom": 92, "cohesive_energy_eV_per_atom": 6.28, "band_gap_eV": 4.14, "gap_is_direct": false, "least_direct_gap_eV": 4.39, "density_g_per_cm3": 4.32, "volume_Å3_per_atom": 14.75, "magnetic_order": "none", "dimensions_of_bonding": 3, "is_polar": false, "nearest_neighbours_Å": {"Sc–O": 1.95, "Sr–O": 2.47}, "neighbours": {"Sr": "7 O at 2.47 to 2.89 Å", "Sc": "5 O (1 at 1.95, 1 at 2.08 and 3 at 2.11 Å)", "O1": "2 Sc at 2.11 Å (180° apart) and 4 Sr at 2.76 Å", "O2": "1 Sc at 1.95 Å and 3 Sr (2 at 2.47 and 1 at 2.51 Å)", "O3": "3 Sc (1 at 2.08 and 2 at 2.11 Å) and 2 Sr at 2.60 and 2.89 Å"}, "shortest_distances_of_other_pairs_Å": {"Sc–Sc": 3.12, "Sr–Sc": 3.38, "Sr–Sr": 3.63}, "lowest_mixture_of_other_formulas": [{"formula": "SrSc2O4", "space_group": "Pnma", "share_of_atoms": 0.778, "formation_energy_eV_per_atom": -3.647, "structure_is_from": "the Materials Project"}, {"formula": "SrO", "space_group": "Fm-3m", "share_of_atoms": 0.222, "formation_energy_eV_per_atom": -2.976, "structure_is_from": "the Materials Project"}], "energy_above_that_mixture_meV_per_atom": 92}, "structure": {"cell": {"a": 11.486, "b": 4.15, "c": 6.101, "beta": 114.1}, "sites": [["Sr", "4i", 0.3861, 0, 0.6888], ["Sc", "4i", 0.1429, 0, 0.8654], ["O", "2a", 0, 0, 0], ["O", "4i", 0.1483, 0, 0.5502], ["O", "4i", 0.3387, 0, 0.0712]], "relaxed_in": "r²SCAN", "before_relaxation": {"source": "a calculated one from the Alexandria database", "space_group": "C2/m", "cell": {"a": 11.654, "b": 4.169, "c": 6.135, "beta": 112.91}, "sites": [["Sr", "4i", 0.3852, 0, 0.6868], ["Sc", "4i", 0.1447, 0, 0.8687], ["O", "2a", 0, 0, 0], ["O", "4i", 0.1498, 0, 0.5529], ["O", "4i", 0.3368, 0, 0.066]]}}, "repeats": [{"of": "relaxation and ground state", "report": ["VASP relaxed Sr₂Sc₂O₅ again in r²SCAN, from our DFT code's structure but with its own starting spins, with VASP's own PAW files and energies of the elements. Our DFT code's values are in brackets.", "It has space group C2/m, with a = 11.488 Å (11.486 Å), b = 4.148 Å (4.150 Å), c = 6.099 Å (6.101 Å), β = 113.98° (114.10°), and no atom shifted by more than 0.003 Å within the cell.", "Formation energy: −3.416 eV per atom (−3.406).", "Volume: 14.75 Å³ per atom (14.75).", "Gap: 4.14 eV (4.14)."], "run_times": {"this_calculation": ["The learned potential PET-OMat, finite-difference Hessian to precondition DFT's relaxation (9 atoms): 8 s on 4 vCPUs (AMD EPYC)."]}}], "notes_on_the_results": {"notes": ["A learned potential took the relaxation's first steps, and DFT finished it. Its relaxation looked for no distortion of lower symmetry, except any that an order of spins or orbitals brings. A separate calculation of its harmonic phonons, in the same method, gave an imaginary mode. That may mean that the crystal would distort at 0 K. These values are for the structure as given.", "Through its 7 O, Sr shares a face with 1 Sr, edges with 4 Sr and 5 Sc, and corners with 2 Sr and 3 Sc. Through its 5 O, Sc shares edges with 5 Sr and 2 Sc, and corners with 3 Sr and 3 Sc (Sc–O–Sc 160 to 180°).", "No moments survive from a start with parallel spins.", "The band gap is indirect, from the zone-boundary point k = (0, 0, 0.5) to a point near k = (1, 0.31, 0). The least direct gap lies at Γ. Here k is in the reciprocal axes of the conventional cell."]}, "run_times": {"relaxation_and_ground_state": ["The learned potential PET-MAD, first guess at the structure, which DFT may not use (9 atoms): 10 s on 4 vCPUs (Intel Xeon).", "Our DFT code, r²SCAN single point, 2 runs (9 atoms): 8 s (72 k-points, spin-polarised) and 11 s (288 k-points) on 4 vCPUs.", "Our DFT code, r²SCAN relaxation (9 atoms, 72 k-points, 6 steps): 9 s on 4 vCPUs (Intel Xeon 6975P-C).", "Our DFT code, r²SCAN single point with band energies, 3 runs (9 atoms, 72 k-points): from 8 s (bands at 26 k-points) to 22 s (bands at 43 k-points) on 4 vCPUs (Intel Xeon), summing to 49 s.", "Together these used 5.8 vCPU-minutes."]}}